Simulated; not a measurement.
{"fragment": "AlH(CH3)", "formula": "AlCH4", "covered_by": "Cl*, 6 in the cell, or 6.6 a nm²", "face": "CoAl(110)", "about": "Part of a network of reactions for the thermal atomic layer deposition of CoAl on itself. The slab was cut from the crystal at rev-vdW-DF2's lattice (a = 2.839 Å), and is 6.2 Å thick, with its lowest 50% of atoms held and Al and Co outermost. It's the face that NiAl and RhAl have lowest in rev-vdW-DF2, and its surface energy is 5% above that of CoAl's own lowest, (210), at the middle of the film's range of chemical potentials. In rev-vdW-DF2's tests of this slab with Cl, CO and an adatom, a finer k-mesh than the energies' moved an energy of adsorption by up to 0.02 eV (0.8%), a wider cell (where the site was the same) by 0.006 eV (0.3%), and more held layers by 0.04 eV (1.9%), where the percentages are of those energies' mean size. The clean slab has no moment in rev-vdW-DF2, but r²SCAN+rVV10 has a magnetic state that is 41 meV an atom lower, which isn't used.", "method": "Plane-wave PAW DFT in our DFT code. rev-vdW-DF2 made the structures and vibrations, from starts that learned potentials proposed, and r²SCAN+rVV10, optB88-vdW and RPBE are single points on those structures. optB88-vdW is close kin to rev-vdW-DF2, so their agreement shows little. RPBE has no dispersion, so it binds large fragments too weakly, to the slab and to each other. A star marks what is adsorbed. Energies are electronic, with no zero-point energy unless they say so. PET-MAD ran with D3 dispersion. The slab is Al32Co32, with its lowest 32 atoms held, in a cell of 0.91 nm² by 25 Å, with a dipole correction. Its k-mesh is 2×2 shifted for structures and 3×3 shifted for energies, which are extrapolated from a Gaussian smearing of 0.2 eV. Each energy had a search for lower electronic states. rev-vdW-DF2's also tested for a magnet, and the other methods have spin only where it found one. In a bond or a structure the slab's atoms are marked (s) and the layer's (l), and z is from the slab's highest atom under the layer alone. Atoms count as bonded within 1.22 times the sum of their covalent radii plus 0.1 Å, and hollows of different stacking aren't told apart. Wavenumbers are with the slab held still, so by the reduced mass the stretch of a bond to one of its atoms is too low, by up to about half where that atom is much the lighter. The layer is held still too, so the stretch of a heavy atom's bond to one of its light atoms can be several times too low. The layer's copies are spectators, and whatever the equation names is added to them. Every structure has that same count, which stay whole on the slab but are arranged anew, and its energy is taken against the layer alone, as its own search arranged it, which needn't be the lowest way. What is added can squeeze the spectators into the rest of a small cell, which can cost more than on a wide face at this coverage. Only a metal atom that is added, bare or in a complex, may bond to spectators, and not if one of its ligands is their like. Any other bond to one counts as another species, and so as another step. Whether such a layer would form, or last at a process's temperature, isn't tested here.", "the_layer_alone_in_rev-vdW-DF2": {"copies_by_their_bonds": {"Cl to 2 Al and 1 Co": 2, "Cl to 1 Al and 2 Co": 2, "Cl to 1 Al and 1 Co": 2}}, "known_errors": ["Against 9 binding energies of H, O and small molecules on Ru, Rh and Ir, derived from measurements, the mean absolute error was 0.33 eV (29% of the mean size) in rev-vdW-DF2, 0.49 (43%) in r²SCAN+rVV10, 0.33 (29%) in optB88-vdW and 0.29 (25%) in RPBE. In rev-vdW-DF2, all of them were too strong. RPBE's error is mostly that of NH₃ and two alkanes, which it binds too weakly or not at all. In rev-vdW-DF2, 7 differences between them of over 0.2 eV (0.61 on average) were 25% off, and 100% had the right sign. So rev-vdW-DF2 missed our pass mark (0.2 eV and 25%, with differences under 50% off and 85% right in sign). Trends between faces are barely tested. No measured case had a halogen, a precursor or a large ligand, or was on Mo or a compound.", "In all 26 whole reactions that were checked against tabulated enthalpies (of metal halides, carbonyls and RuO₄), all four methods put the way from the gaseous precursor to the film too far uphill, by a mean 1.6 to 1.9 eV a molecule (47% to 57% of the mean size). Their spread doesn't show this error, and how it's shared among the steps is unknown.", "That check is of clean faces. Among spectators only two values were checked, water's binding among O on Ru and CO's barrier to burning among O on Rh (with 0.44 of a layer, against the measured 0.5), and the mean absolute error was 0.18 eV (20% of the mean size) in rev-vdW-DF2, 0.33 (37%) in r²SCAN+rVV10, 0.18 (21%) in optB88-vdW and 0.27 (30%) in RPBE. These are too few for a pass.", "A lower arrangement may exist. A fragment that is no step's reactant has seldom had such a start.", "Of 161 random states and tops on covered faces, a search twice as long from another seed found one lower by over 0.1 eV for 29 (18%), by 1.12 eV at most, and only a higher one for 25. It found one for 1 of the 2 that had none.", "In 14 random cases with no spin in the narrower cells, VASP's r²SCAN+rVV10 gave the saddles' heights over their two ends within 0.008 eV of this program's on average (1.0% of their mean size), and 0.04 eV at worst."], "search": "The learned potential PET-MAD relaxed 64 starts, and then 32 changes to the lowest. Some were set aside, as it broke up (6 starts); a spectator rose out of contact with the slab (1 start). Another learned potential relaxed the lowest again. DFT relaxed 5 of the proposed structures.", "reaction": "Al(solid) + CH4(g) → AlH(CH3)*", "its_energy_eV": {"covered": {"rev-vdW-DF2": -1.32, "r²SCAN+rVV10": -1.46, "optB88-vdW": -1.42, "RPBE": -0.8, "range": "0.66 eV, 53% of their mean size (0.14 eV without RPBE)", "signs": "agree"}, "clean": {"rev-vdW-DF2": -1.55, "r²SCAN+rVV10": -1.77, "optB88-vdW": -1.58, "RPBE": -1.12}}, "rise_from_the_clean_face_eV": {"rev-vdW-DF2": 0.22, "r²SCAN+rVV10": 0.31, "optB88-vdW": 0.16, "RPBE": 0.32, "range": "0.16 eV, 63% of their mean size (0.15 eV without RPBE)", "signs": "agree"}, "in_rev-vdW-DF2": {"bonded": "Al to 2 Al and 2 Co; H to 1 Co; Al to a spectator's Cl (×2)", "bonded_on_the_clean_face": "Al to 2 Al and 2 Co; H to 1 Co", "bonds_to_the_slab_Å": {"Al1–Co(s)": [2.43, 2.86], "Al1–Al(s)": [2.97, 2.98], "H6–Co(s)": [1.53]}, "own_bonds_Å": {"Al1–C2": 1.96, "C2–H3": 1.1, "C2–H4": 1.1, "C2–H5": 1.1}, "bader_charge_e": 1.1, "bader_charges_e": {"Al1": 2.17, "C2": -0.71, "H3": 0.01, "H4": 0.01, "H5": 0.01, "H6": -0.38}, "work_function_eV": {"the_layer_alone": 5.31, "with_it": 5.24}, "wavenumbers_cm-1": "99 131 133 194 229 290 407 550 631 652 661 1174 1393 1396 1801 2927 3000 3011", "to_the_nearest_spectators_Å": ["Al1–Cl(l) 2.25", "Al1–Cl(l) 2.36", "H4–Cl(l) 3.13"], "structure_Å": "Al1 0.00 0.00 2.10; C2 -1.32 0.05 3.54; H3 -0.85 0.35 4.49; H4 -2.12 0.77 3.32; H5 -1.78 -0.94 3.67; H6 -0.60 -1.73 1.16; Al(s) -1.35 1.45 -0.13; Al(s) 1.97 -0.91 0.07; Co(s) 1.17 1.43 -0.08; Co(s) -0.54 -0.88 -0.11; Cl(l) 1.93 -1.00 2.65; Cl(l) 0.97 2.16 2.16; Cl(l) -4.76 1.59 1.85"}, "doubts": ["Some of these results are doubtful; see the notes after them."], "notes_on_the_results": {"doubts": ["AlH(CH3)* is 0.26 eV higher in rev-vdW-DF2 in the lowest pose found with no bond past the usual limit.", "In rev-vdW-DF2 1 of 5 starts of AlH(CH3)* didn't stay as they were. The lowest of those became Al(CH3)* + H*, 0.11 eV below the given state, which may be short-lived."]}, "run_times": ["a search for a fragment's layers with the learned potential PET-MAD (80 atoms): 1,915 s on 16 vCPUs (AMD EPYC).", "anneals by molecular dynamics, and relaxations with a learned potential, and not DFT (70 atoms): 101 s on one shared H100.", "relaxations with a learned potential, and not DFT, 2 runs (70 to 76 atoms): 1 s each on one shared H100.", "rev-vdW-DF2 relaxation of a slab in our DFT code, 10 runs (70 to 76 atoms): 36 to 207 s each on 16 vCPUs (AMD EPYC, Intel Xeon).", "rev-vdW-DF2 single point on a slab in our DFT code, with a search for lower electronic states, 4 runs (70 to 76 atoms): 26 to 1,737 s each on 16 vCPUs (AMD EPYC, Intel Xeon).", "a search for a fragment's poses with the learned potential PET-MAD (70 atoms): 186 s on 16 vCPUs (AMD EPYC).", "a search for a fragment's poses among spectators with the learned potential PET-MAD (76 atoms): 330 s on 16 vCPUs (AMD EPYC).", "r²SCAN+rVV10 single point on a slab in our DFT code, with a search for lower electronic states, 2 runs (70 to 76 atoms): 130 to 342 s each on 16 vCPUs (AMD EPYC, Intel Xeon).", "optB88-vdW single point on a slab in our DFT code, with a search for lower electronic states, 2 runs (70 to 76 atoms): 34 to 103 s each on 16 vCPUs (AMD EPYC, Intel Xeon).", "RPBE single point on a slab in our DFT code, with a search for lower electronic states, 2 runs (70 to 76 atoms): 25 to 50 s each on 16 vCPUs (AMD EPYC, Intel Xeon).", "rev-vdW-DF2 force constants of an adsorbate by finite differences in our DFT code (76 atoms): 1,126 s on 16 vCPUs (Intel Xeon)."]}